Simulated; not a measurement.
{"formula": "Ca4BiAsI2", "space_group": "P2/m", "property": "refractive index and optical absorption", "method": {"name": "r²SCAN+rVV10 by independent particles, moved to HSE06's gap, without excitons, local fields, phonons or spin–orbit coupling", "program": "dft", "known_error": "In our tests on 54 crystals with direct gaps over 1.2 eV, it missed the refractive index measured below the gap by 3% on average, while Abbe numbers were about a quarter too high, and absorption near the edge was often only half the measured."}, "notes": ["If p, d or f levels of Bi and I form a band edge, spin–orbit coupling mixes them, which can brighten a weak or forbidden transition, though not one that parity forbids, and can shrink the spread between polarisations.", "The onsets share the error of HSE06's gap. In our tests on 56 compounds of Tl, Pb or Bi, HSE06 without spin–orbit coupling missed the measured gap by 0.5 eV on average, and was usually too wide.", "The remaining notes are on the crystal's structure and ground state.", "The ground state's two gaps alone don't show whether spin–orbit coupling has inverted the bands.", "Without spin–orbit coupling, the gap in r²SCAN+rVV10 of a compound of Pb, Bi or Po can be far wider than the real one, as it is in PbTe and Bi₂Te₃.", "With spin–orbit coupling a gap in r²SCAN+rVV10 is usually too narrow, unless the bands are inverted, so it needn't be nearer the real one than the gap without."], "caution": "Some of these results are doubtful; see the notes after them.", "values": {"refractive_index_at_long_wavelengths": 2.51, "electronic_permittivity": 6.32, "refractive_index_at_589_nm": 2.92, "refractive_index_at_589_nm_by_polarisation": {"at 10° from c": 2.81, "along b": 2.93, "nearly perpendicular to the bc plane": 3.0}, "birefringence_at_long_wavelengths": 0.051, "birefringence_at_589_nm": 0.188, "abbe_number": null, "onset_of_direct_absorption_at_1_per_μm_eV": 1.94, "onset_above_band_gap_eV": 0.45, "onset_of_direct_absorption_at_10_per_μm_eV": 2.57, "direct_absorption_at_589_nm_per_μm": 1.5, "efficiency_of_an_ideal_solar_cell_0.5_μm_thick_by_direct_absorption_percent": 21.9}, "structure": {"cell": {"a": 7.826, "b": 4.499, "c": 7.891, "beta": 109.33}, "sites": [["Ca", "2m", 0.2786, 0, 0.8002], ["Ca", "2n", 0.2498, 0.5, 0.2049], ["Bi", "1a", 0, 0, 0], ["As", "1e", 0.5, 0.5, 0], ["I", "1f", 0, 0.5, 0.5], ["I", "1g", 0.5, 0, 0.5]], "relaxed_in": "r²SCAN+rVV10", "starting_structure": "a calculated one from the Alexandria database"}, "ground_state": {"method": "r²SCAN+rVV10", "program": "dft", "energy_above_hull_meV_per_atom": 32, "magnetic_order": "none"}, "notes_on_the_results": {"notes": ["Every transition is moved up by 0.32 eV, which makes the least direct gap 1.52 eV, as in HSE06. The band gap in HSE06 is 1.49 eV, and without phonons nothing is absorbed between the two.", "The transition across r²SCAN+rVV10's least direct gap, at Γ, is weak: its Kane energy 2|p|²/m is 0.30 eV, as a mean over polarisations. The first transition at that point whose mean Kane energy is 1 eV or more lies 0.63 eV higher.", "Direct absorption that is under 1 per μm, but can still matter in a thick piece, begins at the least direct gap of 1.52 eV.", "Some polarisation reaches 1 per μm at 1.58 eV, and at 2.21 eV all of them do, a spread of 0.64 eV. The first polarisation lies along b and the last at 14° from c, 90° apart.", "Up to 9 eV, the mean ε₂, smoothed by 0.1 eV, has peaks of 8.5 at 4.1 eV and 6.9 at 5.7 eV.", "Light of 589 nm lies above the direct gap, so the index there is the real part of a complex one, which we haven't tested and which can change fast with the wavelength. The mean index rises by 0.2871 from 656 to 486 nm, for an Abbe number of 6.7, which doesn't count, since the crystal absorbs at or near those wavelengths.", "Sunlight (AM1.5G) offers 29.2 mA/cm² above the band gap of 1.49 eV, of which a film 500 nm thick on a mirror, with no reflection at its front, absorbs 20.1. With only the radiative loss of a perfect absorber with that gap, a film's efficiency would be 21.9%.", "Spin–orbit coupling, which is left out, narrows the least direct gap by 0.33 eV, and may move the onsets by as much. The absorption at 589 nm could then be much stronger. A solar cell's efficiency could be far from this one."]}, "run_times": {"this_property": ["HSE06 single point with band energies (8 atoms, 54 k-points, bands at 3 k-points): 37 s on 16 vCPUs (Intel Xeon).", "r²SCAN+rVV10 single point with independent-particle optics (8 atoms, 60 k-points, 30-point k-mesh for the optics, 118 bands, k·p interpolation between the k-points): 2.0 min on 4 vCPUs (Intel Xeon).", "r²SCAN+rVV10 single point with independent-particle optics (8 atoms, 60 k-points, 1 k-point for the optics, 34 empty bands): 47 s on 4 vCPUs (Intel Xeon).", "Together these used 21 vCPU-minutes."]}}